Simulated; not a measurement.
{"formula": "Mg10Si3O14(OH)4", "space_group": "Pnnm", "property": "spin–orbit splittings at the band edges", "method": {"name": "r²SCAN with spin–orbit coupling", "program": "dft", "known_error": "In our tests on 11 semiconductors with no atom heavier than tellurium, r²SCAN's split-off energies were typically 5% under the measured ones (in Carrier and Wei, arXiv:cond-mat/0403409), while its gaps are usually too narrow, and its spin splittings have had only one test against measurement (Sakano et al., arXiv:1205.3005)."}, "notes": ["The bands, and so the gap, were made self-consistent with spin–orbit coupling, with no atom moved.", "The crystal has an inversion, which with time reversal keeps every level twofold, so no band's spins are split.", "The remaining notes are on the crystal's structure and ground state.", "The measured crystal that matches it was made under high pressure, and may be only metastable at normal pressure.", "The gap in r²SCAN is typically 20 to 30% too narrow, by our tests."], "values": {"r²SCAN_gap_without_the_coupling_eV": 6.09, "r²SCAN_gap_with_the_coupling_eV": 6.09, "valence_top_at": "Γ", "conduction_bottom_at": "Γ", "valence_spin_splitting_meV": 0, "valence_spin_splitting_coefficient_α_eV_Å": 0, "conduction_spin_splitting_meV": 0, "conduction_spin_splitting_coefficient_α_eV_Å": 0}, "structure": {"cell": {"a": 5.098, "b": 13.979, "c": 8.718}, "sites": [["Mg", "4e", 0, 0, 0.3417], ["Mg", "4f", 0, 0.5, 0.3215], ["Mg", "4g", 0.3315, 0.1737, 0], ["Mg", "8h", 0.1577, 0.8235, 0.176], ["H", "8h", 0.0782, 0.1915, 0.3977], ["Si", "2a", 0, 0, 0], ["Si", "4g", 0.0144, 0.3763, 0], ["O", "4g", 0.0075, 0.2586, 0], ["O", "4g", 0.293, 0.5857, 0], ["O", "4g", 0.3043, 0.921, 0], ["O", "8h", 0.0181, 0.2475, 0.3413], ["O", "8h", 0.1447, 0.0733, 0.1452], ["O", "8h", 0.1681, 0.4135, 0.1565]], "relaxed_in": "r²SCAN", "starting_structure": "a measured one from the Crystallography Open Database"}, "ground_state": {"method": "r²SCAN", "program": "dft", "energy_above_hull_meV_per_atom": 19, "magnetic_order": "none"}, "notes_on_the_results": {"notes": ["Without the coupling, neither edge is a threefold level that lies clear of the other bands, so no split-off energy is given."]}, "run_times": {"this_property": ["r²SCAN+SOC single point with band energies (70 atoms, 16 k-points, with a search for the band edges over many further k-points): 42 s on 16 vCPUs (AMD EPYC)."]}}